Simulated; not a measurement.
{"formula": "AgIn2PSe2", "space_group": "I-4m2", "property": "point defect", "of": {"defect": "O on P's site"}, "method": {"name": "HSE06 supercell at one k-point, with the atoms held where r²SCAN+rVV10 left them after a search in PBEsol, and corrected for its size", "program": "VASP 6.6.1, with our DFT code for the band gap and the permittivities, and pydefect 0.10.1 for the correction", "known_error": "Twenty donors' levels were 0.13 eV from measured ones on average, but the eight deeper than 0.1 eV were 0.3 off and the worst 1.2."}, "notes": ["Charges from +1 to −1 were calculated, in a supercell of 54 atoms whose images lie 12.5 Å apart. There, at one mean-value k-point, away from Γ, VASP relaxed nine defect structures with PBEsol, and then, with r²SCAN+rVV10, the best at each charge that the defect held. A relaxation stops, often at its first step in the second functional, once it is predicted to gain under 4 meV more in the first or 8 meV in the second, and that gain is counted. One that runs out of steps may have up to 50 meV left. The size correction (after Kumagai and Oba) uses a static permittivity of 10.1 to 11.3 by axis, from our DFT code's perturbation theory with r²SCAN. That functional gives this crystal a direct gap of only 0.37 eV, so the permittivity is a rough one, from a coarse k-mesh that avoids the points of high symmetry.", "Only the nearest neighbours are listed, so longer bonds may be left out.", "The remaining notes are on the crystal's structure and ground state.", "r²SCAN+rVV10 puts Cu's and Ag's filled d levels too high, so such a compound's gap is typically 0.6 to 1.1 eV too narrow, and can close."], "caution": "Some of these results are doubtful; see the notes after them.", "structure": {"cell": {"a": 4.18, "c": 18.456}, "sites": [["Ag", "2a", 0, 0, 0], ["In", "4e", 0, 0, 0.3289], ["P", "2c", 0, 0.5, 0.25], ["Se", "4f", 0, 0.5, 0.5865]], "relaxed_in": "r²SCAN+rVV10", "starting_structure": "a calculated one, made by putting other elements into a structure from the Materials Project or the Crystallography Open Database and relaxing it with the learned potential PET-OMat"}, "values": {"host_band_gap_eV": 0.86, "stable_charges": [1, 0], "transition_levels": [{"charges": "+1/0", "above_valence_band_eV": 0.78, "below_conduction_band_eV": 0.07}]}, "ground_state": {"method": "r²SCAN+rVV10", "program": "our DFT code", "energy_above_hull_meV_per_atom": 16, "magnetic_order": "none"}, "notes_on_the_results": {"notes": ["VASP then ran HSE06 on three of the defect's structures and on the perfect cell, with the atoms held. Those are the states that were stable in r²SCAN or might become so, and the hybrid hasn't tested any other charge. The valence-band top is the perfect cell's highest level, moved by r²SCAN's step from its k-point to the true top, and the gap of 0.9 eV is HSE06's by our DFT code.", "As the Fermi level rises through the gap, the defect's charge goes from +1 to 0. (+1/0) lies 0.78 eV above the valence-band top and 0.07 eV below the conduction-band bottom. No negative state was found to be stable in the gap (though the crossing (0/−1) lies only 0.25 eV inside the conduction band).", "Counting from the valence-band top, the study from r²SCAN+rVV10's energies, in the same gap, has (+1/0) at 0.67 eV. Not all of that study's levels are settled.", "At a charge of +1, it has 4 In at 2.34 Å, where P had 4 In at 2.55 Å. At a charge of 0, with one unpaired electron and 38% of the atoms' spin on four In, it has 4 In at 2.27 to 2.31 Å, where P had 4 In at 2.55 Å."]}, "run_times": {"this_property": ["Our DFT code, r²SCAN single point, 2 runs (6 atoms): 8 s (64 k-points) and 12 s (243 k-points) on 4 vCPUs (AMD EPYC).", "Our DFT code, r²SCAN single point with band energies, 4 runs (6 atoms): from 8 s (147 k-points, bands at 4 k-points) to 20 s (144 k-points, bands at 92 k-points) on 4 vCPUs (AMD EPYC), summing to 49 s.", "Our DFT code, HSE06 single point, 2 runs (6 atoms, 147 k-points): 35 to 42 s each on 16 vCPUs (AMD EPYC).", "Our DFT code, r²SCAN DFPT permittivity and Born charges with their ground state (6 atoms, 64 k-points): 3.1 min on 4 vCPUs (AMD EPYC).", "Our DFT code, r²SCAN DFPT Γ-point phonons with their ground state (6 atoms, 64 k-points): 12 min on 4 vCPUs (AMD EPYC).", "pydefect, finite-size charge corrections, 11 runs: 2 to 3 s each on 4 vCPUs (AMD EPYC), summing to 24 s.", "Its runs, timed or not, include those on the perfect crystal, and the semilocal search for the defect's structures."]}}